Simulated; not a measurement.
{"formula": "SnS", "space_group": "P3m1", "property": "Bader charges", "method": {"name": "r²SCAN+rVV10, with Bader's analysis of the density", "program": "our DFT code", "known_error": "In our tests on over 100 crystals, our DFT code's and VASP's mean charges of an element differed by 0.01 e in the median, and by about 0.3 e at most, in perchlorates, where our DFT code's match a calculation with all the electrons."}, "notes": ["A Bader charge is not an oxidation state: in a salt it's usually smaller, and in an alloy it also counts how the atoms share the space.", "Our own script averages the atoms' charges, and gives any maximum of the density on a bond between two like atoms of a non-metal or metalloid to those atoms.", "The values leave out spin–orbit coupling."], "caution": "The crystal's structure or ground state is in some doubt; see the notes after the results.", "structure": {"cell": {"a": 3.754, "c": 4.534}, "sites": [["Sn", "1a", 0, 0, 0], ["S", "1b", "1/3", "2/3", 0.3229]], "relaxed_in": "r²SCAN+rVV10", "starting_structure": "a calculated one from the Alexandria database"}, "values": {"mean_charges_e": {"Sn": 0.95, "S": -0.95}, "mean_basin_volumes_Å3": {"Sn": 26.7, "S": 28.6}}, "ground_state": {"method": "r²SCAN+rVV10", "program": "our DFT code", "energy_above_hull_meV_per_atom": 112, "magnetic_order": "none"}, "notes_on_the_results": {"notes": ["The remaining notes are on the crystal's structure and ground state.", "The crystal lies 112 meV per atom above another structure of this formula, a measured one (COD 8104281) in space group Pnma.", "In r²SCAN+rVV10, a gap as narrow as this crystal's is often half the real one, or less."]}, "run_times": {"this_property": ["Our DFT code, r²SCAN+rVV10 single point with Bader charges (2 atoms, 800 k-points): 8 s on 4 vCPUs (Intel Xeon)."]}}